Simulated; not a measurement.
{"formula": "MnZr4(PO4)6", "space_group": "R-3", "property": "electric field gradients and quadrupole couplings", "method": {"name": "r²SCAN+U (U = 1.7 eV on Mn)", "program": "dft", "known_error": "In our tests on 74 crystals, none a known magnet or with a U, 83 quadrupole couplings lay typically 10% from the measured ones, but small ones can be far off, and in four salts with nearly degenerate d orbitals Fe's Mössbauer splittings were mostly 1.6 to 3 times too large."}, "notes": ["The gradients are for atoms at rest. Vzz is the tensor's principal value of largest size. A coupling is the size of eQVzz/h, for the isotope's tabulated quadrupole moment Q (Stone, IAEA, INDC(NDS)-0833, 2021). A site's number counts its element's sites in the structure's order.", "The gradients are those of the magnetic state, whose order, uneven filling of the orbitals or slight distortion can give a site a gradient or an asymmetry that the structure's symmetry forbids. Where it makes a site's atoms differ, the largest is given. An NQR line leaves out the hyperfine field of that order, which would split it.", "The remaining notes are on the crystal's structure and ground state.", "In our tests on oxides of divalent Mn or Ni, the gap in r²SCAN with a U was mostly too narrow, by up to 1.8 eV.", "r²SCAN+U can choose the wrong magnetic order, or give one to a crystal that really has none."], "caution": "The crystal's structure or ground state is in some doubt; see the notes after the results.", "structure": {"cell": {"a": 8.902, "c": 21.799}, "sites": [["Mn", "3a", 0, 0, 0], ["Zr", "6c", 0, 0, 0.1472], ["Zr", "6c", 0, 0, 0.3667], ["P", "18f", 0.0135, 0.2956, 0.7456], ["O", "18f", 0.0166, 0.1983, 0.6891], ["O", "18f", 0.02, 0.2057, 0.416], ["O", "18f", 0.0181, 0.1999, 0.8039], ["O", "18f", 0.0301, 0.8434, 0.923]], "relaxed_in": "r²SCAN+U (U = 1.7 eV on Mn)", "starting_structure": "a calculated one from the Open Quantum Materials Database"}, "values": {"sites": {"Mn": {"Vzz_1e21_V_per_m2": -3.49, "asymmetry": 0.0, "Vzz_axis": "along c", "isotope": "55Mn", "quadrupole_coupling_size_MHz": 27.8, "highest_NQR_line_MHz": 8.35}, "Zr1": {"Vzz_1e21_V_per_m2": -3.74, "asymmetry": 0.0, "isotope": "91Zr", "quadrupole_coupling_size_MHz": 15.9, "highest_NQR_line_MHz": 4.77}, "Zr2": {"Vzz_1e21_V_per_m2": 5.22, "asymmetry": 0.0, "isotope": "91Zr", "quadrupole_coupling_size_MHz": 22.2, "highest_NQR_line_MHz": 6.67}, "P": {"Vzz_1e21_V_per_m2": -1.59, "asymmetry": 0.51}, "O1": {"Vzz_1e21_V_per_m2": 9.25, "asymmetry": 0.08, "isotope": "17O", "quadrupole_coupling_size_MHz": 5.72, "highest_NQR_line_MHz": 1.71}, "O2": {"Vzz_1e21_V_per_m2": 9.02, "asymmetry": 0.08, "isotope": "17O", "quadrupole_coupling_size_MHz": 5.58, "highest_NQR_line_MHz": 1.67}, "O3": {"Vzz_1e21_V_per_m2": 9.32, "asymmetry": 0.05, "isotope": "17O", "quadrupole_coupling_size_MHz": 5.77, "highest_NQR_line_MHz": 1.73}, "O4": {"Vzz_1e21_V_per_m2": 9.3, "asymmetry": 0.53, "isotope": "17O", "quadrupole_coupling_size_MHz": 5.76, "highest_NQR_line_MHz": 1.65}}}, "ground_state": {"method": "r²SCAN+U", "program": "dft", "energy_above_hull_meV_per_atom": 2, "magnetic_order": "ferromagnetic", "kind_of_order_is_decided_in_this_method": false}, "notes_on_the_results": {"notes": ["By Löwdin's projections, Mn's d orbitals hold 5.16 electrons, and dxy + dx²−y² − (dxz + dyz)/2 − dz² is −0.01, with z along the axis of Vzz. These counts move charge from anions to cations, so they compare only between sites with like neighbours, and to about 0.03 electron. A positive imbalance makes Vzz more positive, but uneven p orbitals, which aren't counted, often outweigh it.", "The remaining notes are on the crystal's structure and ground state.", "The magnetic order is undecided, since the lowest states are too close to rank with confidence. The spins lie 8.9 Å or more apart and hardly couple, so they would be paramagnetic at all but the lowest temperatures.", "The gap depends on the order: in r²SCAN+U and on the same k-points, another state, with opposed spins and no net moment, has a gap that is 0.06 eV wider."]}, "run_times": {"this_property": ["r²SCAN+U single point with electric field gradients (35 atoms, 98 k-points, spin-polarised): 39 s on 16 vCPUs (AMD EPYC).", "r²SCAN+U single point (35 atoms, 98 k-points, spin-polarised): 49 s on 16 vCPUs (AMD EPYC).", "Together these used 23 vCPU-minutes."]}}